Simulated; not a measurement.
{"formula": "Bi2InSe4", "space_group": "R-3m", "property": "orbital make-up of the electronic states", "method": {"name": "r²SCAN+rVV10, with Löwdin's projections of the states", "program": "our DFT code", "known_error": "In our tests on 61 crystals, our DFT code and VASP agreed within 0.05 eV on a centre and 1 point on a share nine times in ten, but another choice of orbitals often changes a share by 10 to 60% of itself, and typically moves a centre by 0.1 eV, or by 0.3 for an early metal's d and 0.7 for a metal's p."}, "notes": ["Our DFT code projects the states on free atoms' orbitals, made orthogonal by Löwdin's method, and our own script averages over energy, so counts and shares are approximate.", "A shell's centre is the mean energy of the middle 80% of its filled states, over all its element's atoms, and its marks are the means around their 10% and 90% points. Its count includes its share of the bonds, so a formally empty shell has one too.", "Energies are from the Fermi level, and states are counted down to −17 eV. A shell may have gaps between its marks, so its centre is a mean and needn't be a level. Weight in a distant band can pull a mark far out, and the centre too.", "Densities of states are of both spins, and are converged to about 5%, except beside narrow peaks and in dips. Those at the Fermi level are averaged over about 0.1 eV, so beside a steep edge they take in its tail.", "The rest of the states lies in shells that aren't named, such as most elements' outer s, or in no orbital, as between the atoms.", "These states are calculated without spin–orbit coupling, which would split Bi 6p, In 5p and Se 4p."], "values": {"filled_shells": {"Bi 6s": {"electrons_per_atom": 2.0, "centre_eV": -11.24, "lower_mark_eV": -14.5, "upper_mark_eV": -5.0}, "Bi 6p": {"electrons_per_atom": 2.4, "centre_eV": null, "lower_mark_eV": null, "upper_mark_eV": -2.1}, "In 5s": {"electrons_per_atom": 1.3, "centre_eV": -4.97, "lower_mark_eV": -9.0, "upper_mark_eV": -0.1}, "In 5p": {"electrons_per_atom": 1.4, "centre_eV": null, "lower_mark_eV": null, "upper_mark_eV": -2.5}, "Se 4p": {"electrons_per_atom": 4.5, "centre_eV": -3.43, "lower_mark_eV": -6.1, "upper_mark_eV": -1.8}}, "states_at_the_fermi_level_per_eV_per_atom": 0.85, "mean_states_per_eV_per_atom_in_ranges_from_the_fermi_level": {"−1.5 to 0 eV": 0.15, "−0.3 to 0 eV": 0.46, "0 to 0.3 eV": 0.48, "0 to 1.5 eV": 0.33}, "shares_at_the_fermi_level_percent": {"Se 4p": 44, "In 5s": 29, "Bi 6p": 18, "Bi 6s": 2, "the rest": 6}, "states_at_the_fermi_level_per_eV_per_atom_of_its_element": {"Bi 6s": 0.06, "Bi 6p": 0.54, "In 5s": 1.75, "In 5p": 0.02, "Se 4p": 0.65}}, "structure": {"cell": {"a": 4.154, "c": 38.913}, "sites": [["Bi", "6c", 0, 0, 0.4261], ["In", "3a", 0, 0, 0], ["Se", "6c", 0, 0, 0.1322], ["Se", "6c", 0, 0, 0.2917]], "relaxed_in": "r²SCAN+rVV10", "starting_structure": "a calculated one from the Alexandria database"}, "ground_state": {"method": "r²SCAN+rVV10", "program": "our DFT code", "energy_above_hull_meV_per_atom": 65, "magnetic_order": "none"}, "notes_on_the_results": {"notes": ["Part of Bi 6p lies far down, among the s bands, which pull its lower mark down to −11.2 eV, and can pull its centre too, which comes out at −4.59 eV, so neither is given as a value.", "Part of In 5p lies far down, among the s bands, which pull its lower mark down to −14.2 eV, and can pull its centre too, which comes out at −6.40 eV, so neither is given as a value.", "Within 1.5 eV of the Fermi level the density of states, per eV and atom and averaged over about 0.1 eV, is highest (0.85) at +0.05 eV. It stays above half of that from −0.18 to +0.18 eV. Unaveraged, it is under 0.002, as in a gap or a very light band, from about −0.88 to −0.53 eV."]}, "run_times": {"this_property": ["Our DFT code, r²SCAN+rVV10 single point with density of states (7 atoms, 10×10×10 k-mesh, 18×18×18 k-mesh for the density of states): 38 s on 16 vCPUs (AMD EPYC)."]}}